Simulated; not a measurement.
{"formula": "Sr2MoO5", "space_group": "C2/m", "property": "infrared spectrum", "method": {"name": "r²SCAN, from the harmonic vibrations at Γ and the Born charges", "program": "dft", "known_error": "In our tests of r²SCAN on 200 measured infrared and Raman lines of 41 crystals, half of the frequencies were within 1.6% and nine in ten within 7%, soft ones worst, but no intensity was compared with a measurement."}, "notes": ["By symmetry, the optical modes are 14Ag + 10Bg, seen in Raman spectra alone; and 8Au + 13Bu, seen in infrared spectra alone.", "Only a few kinds of bond are examined in naming a mode's motion, so it may also stretch others.", "The lines are at their harmonic, transverse frequencies. Stability away from Γ wasn't calculated. Intensities are areas, averaged over directions and for a mole of the formula as it's written. A relative one has the largest as 100, and is null where symmetry forbids the line. Brackets give the direction of the field that is absorbed. Only the main shares of the kinetic energy are given.", "The remaining notes are on the crystal's structure and ground state.", "The gap in r²SCAN is typically 20 to 30% too narrow, by our tests."], "caution": "Some of these results are doubtful; see the notes after them.", "values": {"infrared_active_lines": 21, "strongest_line_cm-1": 784, "its_intensity_km_per_mol": 892, "total_intensity_km_per_mol": 4518, "highest_polar_longitudinal_frequency_cm-1": 933, "lines": [{"frequency_cm-1": 48, "symmetry": "Bg", "relative_intensity": null, "raman_active": true, "kinetic_energy": "Sr 37%, Mo 32%, O 31%"}, {"frequency_cm-1": 57, "symmetry": "Au (∥ b)", "relative_intensity": 6, "raman_active": false, "kinetic_energy": "O 59%, Sr 26%"}, {"frequency_cm-1": 61, "symmetry": "Bg", "relative_intensity": null, "raman_active": true, "kinetic_energy": "O 57%, Sr 35%"}, {"frequency_cm-1": 65, "symmetry": "Ag", "relative_intensity": null, "raman_active": true, "kinetic_energy": "Sr 68%, Mo 21%"}, {"frequency_cm-1": 74, "symmetry": "Ag", "relative_intensity": null, "raman_active": true, "kinetic_energy": "Sr 50%, Mo 35%, O 15%"}, {"frequency_cm-1": 87, "symmetry": "Bu (⊥ b)", "relative_intensity": 7, "raman_active": false, "kinetic_energy": "Sr 75%, O 23%"}, {"frequency_cm-1": 102, "symmetry": "Bu (⊥ b)", "relative_intensity": 8, "raman_active": false, "kinetic_energy": "Sr 47%, Mo 28%, O 25%"}, {"frequency_cm-1": 106, "symmetry": "Bg", "relative_intensity": null, "raman_active": true, "kinetic_energy": "O 77%, Sr 16%", "motion": "turns MoO₄ groups"}, {"frequency_cm-1": 108, "symmetry": "Au (∥ b)", "relative_intensity": 5, "raman_active": false, "kinetic_energy": "O 63%, Sr 25%"}, {"frequency_cm-1": 118, "symmetry": "Ag", "relative_intensity": null, "raman_active": true, "kinetic_energy": "Mo 49%, O 35%, Sr 16%", "motion": "shifts MoO₄ groups"}, {"frequency_cm-1": 120, "symmetry": "Bu (⊥ b)", "relative_intensity": 2, "raman_active": false, "kinetic_energy": "Sr 64%, Mo 21%"}, {"frequency_cm-1": 128, "symmetry": "Bg", "relative_intensity": null, "raman_active": true, "kinetic_energy": "Sr 51%, O 34%, Mo 16%"}, {"frequency_cm-1": 139, "symmetry": "Au (∥ b)", "relative_intensity": 0, "raman_active": false, "kinetic_energy": "O 89%", "motion": "turns MoO₄ groups"}, {"frequency_cm-1": 152, "symmetry": "Bg", "relative_intensity": null, "raman_active": true, "kinetic_energy": "O 49%, Sr 49%"}, {"frequency_cm-1": 157, "symmetry": "Bu (⊥ b)", "relative_intensity": 3, "raman_active": false, "kinetic_energy": "O 50%, Sr 36%"}, {"frequency_cm-1": 159, "symmetry": "Ag", "relative_intensity": null, "raman_active": true, "kinetic_energy": "Sr 62%, Mo 22%, O 16%"}, {"frequency_cm-1": 172, "symmetry": "Ag", "relative_intensity": null, "raman_active": true, "kinetic_energy": "Sr 95%"}, {"frequency_cm-1": 178, "symmetry": "Bu (⊥ b)", "relative_intensity": 5, "raman_active": false, "kinetic_energy": "Sr 56%, O 39%"}, {"frequency_cm-1": 188, "symmetry": "Au (∥ b)", "relative_intensity": 0, "raman_active": false, "kinetic_energy": "Sr 82%, O 18%"}, {"frequency_cm-1": 197, "symmetry": "Ag", "relative_intensity": null, "raman_active": true, "kinetic_energy": "O 76%, Sr 19%", "motion": "turns MoO₄ groups"}, {"frequency_cm-1": 227, "symmetry": "Ag", "relative_intensity": null, "raman_active": true, "kinetic_energy": "Sr 85%"}, {"frequency_cm-1": 285, "symmetry": "Au (∥ b)", "relative_intensity": 4, "raman_active": false, "kinetic_energy": "O 78%, Mo 22%", "motion": "bends MoO₄ groups"}, {"frequency_cm-1": 301, "symmetry": "Bg", "relative_intensity": null, "raman_active": true, "kinetic_energy": "O 94%", "motion": "bends MoO₄ groups"}, {"frequency_cm-1": 316, "symmetry": "Bg", "relative_intensity": null, "raman_active": true, "kinetic_energy": "O 95%"}, {"frequency_cm-1": 320, "symmetry": "Bu (⊥ b)", "relative_intensity": 4, "raman_active": false, "kinetic_energy": "O 89%", "motion": "bends MoO₄ groups"}, {"frequency_cm-1": 327, "symmetry": "Au (∥ b)", "relative_intensity": 0, "raman_active": false, "kinetic_energy": "O 99%", "motion": "bends MoO₄ groups"}, {"frequency_cm-1": 330, "symmetry": "Ag", "relative_intensity": null, "raman_active": true, "kinetic_energy": "O 98%", "motion": "bends MoO₄ groups"}, {"frequency_cm-1": 331, "symmetry": "Bu (⊥ b)", "relative_intensity": 34, "raman_active": false, "kinetic_energy": "O 88%", "motion": "bends MoO₄ groups"}, {"frequency_cm-1": 333, "symmetry": "Bg", "relative_intensity": null, "raman_active": true, "kinetic_energy": "O 91%", "motion": "bends MoO₄ groups"}, {"frequency_cm-1": 347, "symmetry": "Bu (⊥ b)", "relative_intensity": 9, "raman_active": false, "kinetic_energy": "O 80%, Mo 18%", "motion": "bends MoO₄ groups"}, {"frequency_cm-1": 359, "symmetry": "Ag", "relative_intensity": null, "raman_active": true, "kinetic_energy": "O 91%", "motion": "bends MoO₄ groups"}, {"frequency_cm-1": 364, "symmetry": "Bg", "relative_intensity": null, "raman_active": true, "kinetic_energy": "O 93%"}, {"frequency_cm-1": 374, "symmetry": "Au (∥ b)", "relative_intensity": 65, "raman_active": false, "kinetic_energy": "O 92%"}, {"frequency_cm-1": 378, "symmetry": "Ag", "relative_intensity": null, "raman_active": true, "kinetic_energy": "O 86%", "motion": "bends MoO₄ groups"}, {"frequency_cm-1": 409, "symmetry": "Bu (⊥ b)", "relative_intensity": 36, "raman_active": false, "kinetic_energy": "O 94%"}, {"frequency_cm-1": 436, "symmetry": "Bu (⊥ b)", "relative_intensity": 36, "raman_active": false, "kinetic_energy": "O 92%"}, {"frequency_cm-1": 512, "symmetry": "Ag", "relative_intensity": null, "raman_active": true, "kinetic_energy": "O 97%"}, {"frequency_cm-1": 784, "symmetry": "Au (∥ b)", "relative_intensity": 100, "raman_active": false, "kinetic_energy": "O 79%, Mo 21%", "motion": "stretches Mo–O antisymmetrically"}, {"frequency_cm-1": 802, "symmetry": "Bg", "relative_intensity": null, "raman_active": true, "kinetic_energy": "O 79%, Mo 21%", "motion": "stretches Mo–O antisymmetrically"}, {"frequency_cm-1": 827, "symmetry": "Bu (⊥ b)", "relative_intensity": 88, "raman_active": false, "kinetic_energy": "O 82%, Mo 18%", "motion": "stretches Mo–O antisymmetrically"}, {"frequency_cm-1": 838, "symmetry": "Ag", "relative_intensity": null, "raman_active": true, "kinetic_energy": "O 80%, Mo 20%", "motion": "stretches Mo–O antisymmetrically"}, {"frequency_cm-1": 854, "symmetry": "Ag", "relative_intensity": null, "raman_active": true, "kinetic_energy": "O 79%, Mo 21%", "motion": "stretches Mo–O antisymmetrically"}, {"frequency_cm-1": 865, "symmetry": "Bu (⊥ b)", "relative_intensity": 82, "raman_active": false, "kinetic_energy": "O 80%, Mo 19%", "motion": "stretches Mo–O antisymmetrically"}, {"frequency_cm-1": 911, "symmetry": "Ag", "relative_intensity": null, "raman_active": true, "kinetic_energy": "O 99%", "motion": "stretches Mo–O symmetrically"}, {"frequency_cm-1": 917, "symmetry": "Bu (⊥ b)", "relative_intensity": 12, "raman_active": false, "kinetic_energy": "O 97%", "motion": "stretches Mo–O"}]}, "structure": {"cell": {"a": 12.804, "b": 6.068, "c": 7.464, "beta": 108.53}, "sites": [["Sr", "4i", 0.015, 0, 0.7727], ["Sr", "4i", 0.3548, 0, 0.9029], ["Mo", "4i", 0.3154, 0, 0.3677], ["O", "4g", 0, 0.2458, 0], ["O", "4i", 0.1859, 0, 0.4019], ["O", "4i", 0.4146, 0, 0.5932], ["O", "8j", 0.1757, 0.2664, 0.7727]], "relaxed_in": "r²SCAN", "starting_structure": "a calculated one from the Open Quantum Materials Database"}, "ground_state": {"method": "r²SCAN", "program": "dft", "energy_above_hull_meV_per_atom": 93, "magnetic_order": "none"}, "notes_on_the_results": {"notes": ["The second strongest line, at 827 cm⁻¹, is 88% as strong as the strongest, so a small error could make them change places.", "The Born charges, as means over directions and each element's atoms, are 2.53 for Sr, 3.73 for Mo and −1.76 for O. A line's dipole needn't follow from the mean Born charges, since their principal values run from −3.14 to −0.75 for O."]}, "run_times": {"this_property": ["r²SCAN DFPT Γ-point phonons, permittivity and Born charges with their ground state (16 atoms, 60 k-points, further k-points of its own for the field's response): 43 s on 16 vCPUs (AMD EPYC)."]}}